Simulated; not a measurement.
{"fragment": "AlClI3", "formula": "AlClI3", "face": "D0₂₃-ZrAl₃(110)", "about": "Part of a network of reactions for the thermal atomic layer deposition of ZrAl3 on itself. The slab was cut from the crystal at rev-vdW-DF2's lattice (a = 4.007, c = 17.296 Å), and is 8.6 Å thick, with its lowest 57% of atoms held and Al outermost. In rev-vdW-DF2 it had the lowest surface energy of 26 endings of 5 low-index faces that aren't polar, each in its smallest cell, at chemical potentials midway between those of the film's equilibria with its two neighbouring solids. In rev-vdW-DF2's tests of this slab with Cl, CO and an adatom, a finer k-mesh than the energies' moved an energy of adsorption by up to 0.03 eV (1.9%), a wider cell (where the site was the same) by 0.01 eV (0.7%), and more held layers by 0.05 eV (3.6%), where the percentages are of those energies' mean size. The film is taken to be this form of the crystal, though it may grow in another, or be amorphous.", "method": "Plane-wave PAW DFT. rev-vdW-DF2 made the structures and vibrations, from starts that learned potentials proposed, and r²SCAN+rVV10, optB88-vdW and RPBE are single points on those structures. optB88-vdW is close kin to rev-vdW-DF2, so their agreement shows little, and RPBE has no dispersion, so it binds large fragments too weakly. A star marks what is adsorbed. Each fragment is alone in its cell on a clean face, where a film that grows is crowded and rough. Energies are electronic, with no zero-point energy unless they say so. The slab is Al66Zr18, with its lowest 48 atoms held, in a cell of 1.47 nm² by 27.5 Å, with a dipole correction. Its k-mesh is 2×2 shifted for structures and 3×3 shifted for energies, which are extrapolated from a Gaussian smearing of 0.2 eV. Each energy had a search for lower electronic states. rev-vdW-DF2's also tested for a magnet, and the other methods have spin only where it found one. Free molecules and solids were relaxed in rev-vdW-DF2 too, in cells and meshes of their own, and each method has one cutoff for them and the slab. Atoms count as bonded within 1.22 times the sum of their covalent radii plus 0.1 Å, and hollows of different stacking aren't told apart. Wavenumbers are with the slab held still, so by the reduced mass the stretch of a bond to one of its atoms is too low, by up to about half where that atom is much the lighter.", "search": "The learned potential PET-MAD relaxed 112 starts, which were made by docking it at random sites. It then tried 96 changes to the lowest. Another learned potential relaxed 144 more starts. DFT relaxed 5 of the proposed structures.", "known_errors": ["Against 9 binding energies of H, O and small molecules on Ru, Rh and Ir, derived from measurements, the mean absolute error was 0.33 eV (29% of the mean size) in rev-vdW-DF2, 0.49 (43%) in r²SCAN+rVV10, 0.33 (29%) in optB88-vdW and 0.29 (25%) in RPBE. In rev-vdW-DF2, all of them were too strong. RPBE's error is mostly that of NH₃ and two alkanes, which it binds too weakly or not at all. In rev-vdW-DF2, 7 differences between them of over 0.2 eV (0.61 on average) were 25% off, and 100% had the right sign. So rev-vdW-DF2 missed our pass mark (0.2 eV and 25%, with differences under 50% off and 85% right in sign). Trends between faces are barely tested. No measured case had a halogen, a precursor or a large ligand, or was on Mo or a compound.", "In all 26 whole reactions that were checked against tabulated enthalpies (of metal halides, carbonyls and RuO₄), all four methods put the way from the gaseous precursor to the film too far uphill, by a mean 1.6 to 1.9 eV a molecule (47% to 57% of the mean size). Their spread doesn't show this error, and how it's shared among the steps is unknown.", "A random 75 early fragments were searched again, about three times as hard and from another seed. In rev-vdW-DF2 that found a state over 0.1 eV lower (3% of a mean formation energy) in 6 of them, by at most 0.8 eV. The larger ones among them had had about 50 to 65 starts on PET-MAD, where later ones have 112."], "first_starts_that_became_something_else_on_PET-MAD": {"AlClI2* + I*": 59, "AlClI* + 2 I*": 13, "AlI3* + Cl*": 3, "AlI2* + Cl* + I*": 2, "others": 1}, "formation_energy_eV": {"reaction": "Al(solid) + HCl(g) + 3 HI(g) → AlClI3* + 2 H2(g)", "rev-vdW-DF2": -5.99, "r²SCAN+rVV10": -6.25, "optB88-vdW": -6.39, "RPBE": -4.78, "range": "1.61 eV, 28% of their mean size (0.40 eV without RPBE)", "signs": "agree"}, "in_rev-vdW-DF2": {"bonded": "I to 1 Al (×3)", "bonds_to_the_slab_Å": {"I3–Al(s)": [2.97], "I4–Al(s)": [3.02], "I5–Al(s)": [2.89]}, "own_bonds_Å": {"Al1–Cl2": 2.11, "Al1–I3": 2.6, "Al1–I4": 2.59, "Al1–I5": 2.61}, "bader_charge_e": -0.76, "bader_charges_e": {"Al1": 2.15, "Cl2": -0.8, "I3": -0.71, "I4": -0.7, "I5": -0.71}, "work_function_eV": {"clean": 4.21, "with_it": 4.72}, "largest_move_of_a_slab_atom_Å": 0.11, "wavenumbers_cm-1": "15 16 22 40 43 54 59 62 90 96 100 163 285 308 511", "poses_and_their_eV_above_it_on_the_structures_mesh": [["I to 1 Al (×3)", 0.0], ["I to 1 Al (×3)", 0.06], ["Cl to 1 Al; I to 1 Al (×2)", 0.07]], "structure_Å": "Al1 0.00 0.00 3.68; Cl2 0.01 -0.06 5.78; I3 1.04 2.23 2.83; I4 1.16 -2.14 2.78; I5 -2.46 0.10 2.80; Al(s) 0.08 2.60 0.05; Al(s) 1.12 -2.38 -0.23; Al(s) -1.91 0.62 0.01"}, "doubts": ["Some of these results are doubtful; see the notes after them."], "notes_on_the_results": {"doubts": ["In DFT 2 of its 5 starts didn't stay whole, and the lowest of those became AlClI2* + I*, so this minimum may be a high and short-lived one, whose energy is no guide to how strongly the face binds it."]}, "run_times": ["a search for a fragment's poses with the learned potential PET-MAD (89 atoms): 343 s on 16 vCPUs (AMD EPYC).", "relaxations with a learned potential, and not DFT (89 atoms): 16 s on one shared H100.", "rev-vdW-DF2 relaxation of a slab, 6 runs (84 to 89 atoms): 34 to 125 s each on 16 vCPUs (AMD EPYC, Intel Xeon).", "rev-vdW-DF2 single point on a slab, with a search for lower electronic states, 4 runs (84 to 89 atoms): 20 to 530 s each on 16 vCPUs (AMD EPYC, Intel Xeon).", "r²SCAN+rVV10 single point on a slab, with a search for lower electronic states, 2 runs (84 to 89 atoms): 112 to 147 s each on 16 vCPUs (AMD EPYC).", "optB88-vdW single point on a slab, with a search for lower electronic states, 2 runs (84 to 89 atoms): 60 to 71 s each on 16 vCPUs (AMD EPYC, Intel Xeon).", "RPBE single point on a slab, with a search for lower electronic states, 2 runs (84 to 89 atoms): 30 to 46 s each on 16 vCPUs (AMD EPYC).", "rev-vdW-DF2 force constants of an adsorbate by finite differences in the DFT code (89 atoms): 999 s on 16 vCPUs (Intel Xeon)."]}